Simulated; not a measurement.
{"material": "amorphous SiO₂/largely crystalline HfO₂ with an oxide layer of 75% Sc and 25% In", "family": "dipole layers between amorphous silica and largely crystalline hafnia", "design": {"dopant": "Sc", "codopant": "In", "share": 25}, "added_cations_1e14_per_cm2": {"In": 1.81, "Sc": 5.44}, "method": "Learned potentials made this structure. NEP89 quenched the two films, and PET-MAD relaxed them, and then, with every mass set to 25 u, melted the middle of the stack at 5000 K, held it at 3200 K for 4.5 ps, cooled it to 1400 K in 9 ps and then to 100 K, and relaxed it. r²SCAN at 500 eV (PAW, Γ point, dipole correction) then relaxed it for up to 12 steps, towards 0.12 eV/Å. Atoms tagged 0 stayed where the potentials put them, and those tagged 2 moved as one body. The undoped stacks' and crystalline oxides' values were calculated beforehand in the DFT code, with the same PAW files. A threshold shift is the vacuum step of a blank, which is the same stack with a layer of HfO₂, less this stack's.", "check_against_measurements": "This method missed its check: for six elements, differences between mean shifts were 0.32 V off, where 0.25 was allowed and predicting no change gives 0.44. That supports a large change's direction, and not its size. The other quantities are unchecked. No measured shift was compared for In. Measured with Sc alone, in other stacks: −0.05 V for a whole film of its oxide, with fixed charge taken out (Adachi et al., ECS Transactions 11(4), 157, 2007).", "limits": "There is no silicon channel, gate metal or fixed charge, and the layer was put at the interface by hand. The potentials have no explicit long-range electrostatics. PET-MAD's energies favour large dipoles more than r²SCAN's do, so it probably exaggerates differences between layers. The slab's free faces can set its gap. The melt's height is fixed by an assumed volume for each oxide, which the added thickness mostly repeats.", "note": "This is one small glass. Its step scatters from glass to glass by 0.6 to 1.2 V, depending on the layer, so only the mean of many is a prediction. A state's shares are as the DFT code divides it among the atoms, and another division would give other shares.", "zero_of_the_shifts": "The blank only adds HfO₂ to HfO₂, which should shift nothing, yet its vacuum step lies 0.26 ± 0.05 V from that of the stack with no layer, for an unknown cause. So the zero of these shifts is unsure by about that much, and those from the blank were mostly more negative than the measured ones. This layer's mean shift is negative from the blank and positive from the stack with no layer, so the calculation doesn't show which way it moves a threshold.", "threshold_shift_of_all_cells_V": {"mean": -0.006, "standard_error": 0.071, "cells": 124, "mean_from_the_stack_with_no_layer": 0.261}, "r2SCAN": {"vacuum_step_hafnia_less_silica_eV": -0.212, "slab_gap_eV": 3.235, "highest_filled_state_shares": {"Si": 0.0, "O": 0.95, "Hf": 0.05, "Sc": 0.0, "In": 0.0}, "lowest_empty_state_shares": {"Si": 0.02, "O": 0.5, "Hf": 0.17, "Sc": 0.15, "In": 0.15}, "threshold_shift_V": -1.316, "largest_force_left_eV_per_angstrom": 0.106, "dopants": {"In": {"effective_coordination_number": 5.11, "oxygen_bond_angstrom": 2.157, "share_of_its_oxygens_on_Si": 0.4, "share_of_its_oxygens_on_Hf": 0.5}, "Sc": {"effective_coordination_number": 4.42, "oxygen_bond_angstrom": 2.045, "share_of_its_oxygens_on_Si": 0.33, "share_of_its_oxygens_on_Hf": 0.71}}, "Si_O_Si_bridges": 40, "oxygens_on_one_Si": 16, "O_O_bonds": 0}, "structure_from_the_learned_potentials": {"cell_angstrom": [10.5, 10.5, 29.0], "elements": "Si O O O O O O O O O Si O Si O O Si Si Si O O O O Si O O O O O Si O O Si O O O Si Si O O O O O O O O Si O Si O O Si Si Si O Si Si Si Si O O Si O O Si O O O Si O O Si O O O Hf Hf Hf O O Hf Hf O O O O Hf O O O Hf O O Hf O O O Hf O O Hf Hf Hf O Hf O O O O Hf O Hf O O O Hf Hf O O O O Hf O Hf O Hf O O O O Hf O O O O O O O Hf O O O O Hf Hf O Sc O O O Sc O O O In O Sc In Sc O O O Sc Sc O", "tags": "10111111100010110000100100100100111111000100100010111111100011001100011121121111111122221112121212122121122122222111212221212212122211211121122211111111111111111111", "positions_angstrom": [[6.474, 4.083, 11.501], [1.604, 3.578, 8.719], [9.167, 1.478, 9.742], [1.567, 2.4, 11.074], [7.36, 5.288, 12.086], [8.132, 9.687, 9.963], [7.477, 10.118, 12.656], [5.376, 4.695, 10.524], [5.654, 9.758, 10.769], [5.848, 6.997, 9.082], [1.526, 3.075, 7.186], [8.261, 9.441, 5.455], [8.955, 2.668, 10.808], [1.726, 1.472, 7.121], [9.559, 6.542, 12.378], [2.057, 6.606, 10.947], [8.939, 3.014, 6.101], [4.393, 4.19, 7.128], [9.164, 0.213, 7.578], [5.529, 4.785, 6.07], [3.64, 0.958, 10.386], [5.599, 0.946, 6.284], [9.341, 0.075, 5.96], [9.205, 7.67, 16.927], [7.541, 5.536, 7.639], [2.897, 3.779, 6.522], [2.486, 0.441, 12.717], [0.413, 10.182, 5.698], [8.28, 0.438, 8.898], [9.07, 5.308, 15.329], [4.138, 5.215, 8.361], [7.196, 8.347, 6.087], [7.412, 3.11, 10.623], [7.242, 7.852, 11.72], [1.797, 7.228, 12.407], [0.843, 0.993, 16.373], [1.714, 9.048, 9.509], [5.803, 3.213, 12.687], [1.435, 9.415, 7.938], [3.192, 10.084, 6.05], [8.231, 4.339, 5.398], [9.964, 3.83, 10.308], [5.116, 2.912, 7.824], [6.744, 0.899, 8.613], [8.357, 6.58, 9.862], [7.1, 5.345, 6.08], [7.702, 2.66, 7.125], [7.386, 6.855, 8.583], [3.252, 8.954, 10.021], [7.171, 6.848, 5.399], [1.07, 3.714, 10.234], [4.762, 5.903, 9.658], [2.215, 0.938, 11.176], [9.313, 2.333, 12.33], [4.377, 10.094, 9.869], [8.217, 6.552, 11.511], [7.166, 9.385, 11.228], [1.708, 10.411, 6.682], [7.702, 8.119, 7.617], [9.097, 1.572, 5.309], [5.797, 2.242, 13.956], [5.399, 0.671, 13.542], [4.488, 10.1, 8.279], [6.295, 1.896, 7.422], [1.198, 7.555, 9.874], [1.201, 10.238, 10.576], [5.653, 8.899, 6.105], [4.717, 10.113, 6.67], [10.487, 3.394, 6.612], [1.593, 5.059, 10.932], [4.63, 6.384, 14.764], [3.627, 6.566, 10.558], [4.663, 6.064, 23.69], [0.986, 6.201, 20.049], [4.678, 5.782, 17.686], [6.102, 9.567, 22.164], [9.502, 8.834, 15.373], [4.473, 2.483, 14.898], [1.212, 7.485, 17.852], [2.198, 8.246, 16.305], [2.32, 7.807, 19.567], [3.935, 0.516, 18.694], [10.179, 9.843, 13.658], [8.189, 5.74, 18.251], [2.221, 6.066, 23.639], [0.851, 2.566, 22.158], [9.914, 9.565, 23.69], [4.987, 0.816, 21.872], [6.324, 2.595, 20.045], [6.372, 9.249, 14.322], [1.116, 1.415, 17.873], [10.236, 7.816, 21.876], [5.235, 9.654, 17.951], [4.988, 7.815, 21.877], [3.482, 6.071, 19.29], [10.237, 4.316, 21.874], [3.609, 0.522, 14.534], [2.221, 2.566, 23.632], [6.115, 9.314, 19.784], [8.767, 4.314, 23.267], [6.104, 2.565, 22.169], [7.366, 4.163, 19.38], [9.914, 6.065, 23.69], [7.235, 7.655, 19.534], [1.48, 9.616, 19.957], [4.987, 4.314, 21.876], [2.263, 0.813, 21.677], [0.466, 4.684, 18.087], [0.852, 6.066, 22.164], [2.221, 9.569, 23.637], [3.515, 4.313, 23.265], [7.472, 2.568, 23.646], [7.515, 4.311, 21.683], [9.951, 1.73, 15.817], [2.045, 4.34, 19.382], [10.037, 6.579, 18.481], [7.515, 0.821, 21.683], [0.973, 2.693, 20.094], [7.514, 7.815, 21.682], [4.662, 9.565, 23.688], [3.515, 0.814, 23.262], [8.017, 10.325, 15.411], [6.101, 6.064, 22.166], [7.776, 7.87, 14.775], [3.516, 7.814, 23.266], [7.472, 9.569, 23.637], [9.146, 7.923, 19.565], [2.265, 4.317, 21.678], [5.816, 4.181, 18.074], [8.766, 7.815, 23.266], [9.915, 2.564, 23.687], [10.236, 0.815, 21.872], [2.68, 9.261, 14.625], [3.371, 2.834, 19.497], [4.662, 2.563, 23.691], [3.62, 6.864, 16.029], [5.006, 9.889, 15.766], [2.149, 1.069, 19.556], [7.472, 6.066, 23.639], [7.222, 2.254, 14.734], [6.107, 7.628, 17.721], [2.264, 7.815, 21.682], [0.852, 9.566, 22.162], [8.767, 0.815, 23.267], [5.796, 5.742, 15.746], [2.908, 3.891, 15.323], [3.239, 4.403, 17.236], [8.397, 3.087, 17.814], [6.306, 0.894, 17.634], [1.386, 9.023, 13.104], [6.352, 5.929, 20.049], [3.794, 5.201, 14.092], [2.123, 1.532, 15.491], [8.85, 0.977, 13.686], [0.655, 7.586, 14.896], [7.79, 1.597, 16.617], [10.014, 3.829, 16.478], [0.043, 5.845, 13.977], [5.16, 7.692, 13.971], [3.416, 8.622, 17.975], [1.012, 4.31, 14.939], [7.678, 6.408, 16.245], [5.047, 2.285, 18.626], [0.642, 9.871, 16.332]]}, "structure_after_r2SCAN": {"cell_angstrom": [10.5, 10.5, 29.0], "elements": "Si O O O O O O O O O Si O Si O O Si Si Si O O O O Si O O O O O Si O O Si O O O Si Si O O O O O O O O Si O Si O O Si Si Si O Si Si Si Si O O Si O O Si O O O Si O O Si O O O Hf Hf Hf O O Hf Hf O O O O Hf O O O Hf O O Hf O O O Hf O O Hf Hf Hf O Hf O O O O Hf O Hf O O O Hf Hf O O O O Hf O Hf O Hf O O O O Hf O O O O O O O Hf O O O O Hf Hf O Sc O O O Sc O O O In O Sc In Sc O O O Sc Sc O", "tags": "10111111100010110000100100100100111111000100100010111111100011001100011121121111111122221112121212122121122122222111212221212212122211211121122211111111111111111111", "positions_angstrom": [[6.46, 4.202, 11.451], [1.604, 3.578, 8.719], [9.119, 1.533, 9.724], [1.449, 2.489, 11.055], [7.386, 5.374, 12.043], [8.109, 9.719, 9.977], [7.351, 10.278, 12.617], [5.311, 4.819, 10.559], [5.58, 9.864, 10.754], [5.848, 6.997, 9.082], [1.526, 3.075, 7.186], [8.261, 9.441, 5.455], [8.88, 2.788, 10.708], [1.726, 1.472, 7.121], [9.521, 6.779, 12.33], [1.993, 6.677, 10.943], [8.939, 3.014, 6.101], [4.393, 4.19, 7.128], [9.164, 0.213, 7.578], [5.529, 4.785, 6.07], [3.527, 1.054, 10.279], [5.599, 0.946, 6.284], [9.341, 0.075, 5.96], [9.034, 7.797, 16.649], [7.541, 5.536, 7.639], [2.897, 3.779, 6.522], [2.357, 0.536, 12.603], [0.413, 10.182, 5.698], [8.28, 0.438, 8.898], [8.934, 5.417, 15.125], [4.138, 5.215, 8.361], [7.196, 8.347, 6.087], [7.341, 3.238, 10.504], [7.145, 7.943, 11.673], [1.755, 7.319, 12.393], [0.591, 1.273, 16.159], [1.652, 9.097, 9.513], [5.733, 3.365, 12.608], [1.435, 9.415, 7.938], [3.192, 10.084, 6.05], [8.231, 4.339, 5.398], [9.894, 3.926, 10.156], [5.116, 2.912, 7.824], [6.744, 0.899, 8.613], [8.364, 6.65, 9.85], [7.1, 5.345, 6.08], [7.702, 2.66, 7.125], [7.386, 6.855, 8.583], [3.176, 9.046, 10.063], [7.171, 6.848, 5.399], [0.998, 3.798, 10.194], [4.711, 5.968, 9.64], [2.105, 1.029, 11.079], [9.199, 2.554, 12.255], [4.302, 10.176, 9.858], [8.174, 6.687, 11.488], [7.087, 9.484, 11.217], [1.708, 10.411, 6.682], [7.702, 8.119, 7.617], [9.097, 1.572, 5.309], [5.629, 2.417, 13.878], [5.221, 0.869, 13.428], [4.488, 10.1, 8.279], [6.295, 1.896, 7.422], [1.123, 7.615, 9.874], [1.091, 10.332, 10.482], [5.653, 8.899, 6.105], [4.717, 10.113, 6.67], [10.487, 3.394, 6.612], [1.512, 5.131, 10.92], [4.404, 6.673, 14.708], [3.54, 6.643, 10.477], [4.245, 6.526, 23.48], [0.632, 6.634, 19.884], [4.57, 6.241, 17.69], [5.684, 10.03, 21.953], [9.277, 9.068, 15.196], [4.295, 2.7, 14.781], [0.866, 7.913, 17.73], [1.952, 8.504, 16.198], [1.97, 8.253, 19.392], [3.467, 1.038, 18.296], [10.012, 10.062, 13.516], [7.914, 6.049, 18.086], [1.803, 6.528, 23.428], [0.433, 3.029, 21.948], [9.496, 10.028, 23.479], [4.569, 1.279, 21.662], [5.866, 3.064, 19.822], [6.178, 9.494, 14.272], [0.733, 1.906, 17.613], [9.818, 8.279, 21.665], [4.857, 10.169, 17.806], [4.57, 8.278, 21.666], [3.124, 6.492, 19.085], [9.819, 4.779, 21.664], [3.403, 0.736, 14.412], [1.803, 3.029, 23.421], [5.722, 9.795, 19.629], [8.35, 4.777, 23.057], [5.687, 3.028, 21.958], [7.083, 4.484, 19.207], [9.496, 6.528, 23.479], [6.848, 8.13, 19.359], [1.112, 10.066, 19.745], [4.569, 4.777, 21.665], [1.845, 1.276, 21.466], [0.269, 5.117, 17.897], [0.434, 6.529, 21.953], [1.803, 10.032, 23.426], [3.097, 4.776, 23.054], [7.054, 3.031, 23.435], [7.097, 4.774, 21.472], [9.714, 1.98, 15.539], [1.78, 4.762, 19.249], [9.712, 6.94, 18.351], [7.097, 1.284, 21.473], [0.579, 3.135, 19.871], [7.096, 8.278, 21.472], [4.244, 10.028, 23.477], [3.097, 1.277, 23.051], [7.79, 10.513, 15.408], [5.684, 6.527, 21.955], [7.584, 8.081, 14.587], [3.098, 8.277, 23.055], [7.054, 10.032, 23.426], [8.746, 8.397, 19.251], [1.847, 4.78, 21.467], [5.666, 4.582, 17.819], [8.348, 8.278, 23.056], [9.498, 3.027, 23.477], [9.818, 1.278, 21.661], [2.463, 9.496, 14.541], [3.028, 3.197, 19.51], [4.245, 3.026, 23.48], [3.375, 7.099, 15.987], [4.773, 10.18, 15.665], [1.749, 1.519, 19.35], [7.054, 6.529, 23.428], [7.04, 2.434, 14.664], [5.74, 8.085, 17.594], [1.846, 8.278, 21.471], [0.434, 10.028, 21.952], [8.35, 1.278, 23.056], [5.596, 6.096, 15.673], [2.811, 4.145, 15.294], [3.182, 4.548, 17.24], [8.206, 3.354, 17.71], [5.929, 1.388, 17.47], [1.202, 9.138, 13.028], [5.914, 6.358, 19.749], [3.626, 5.459, 14.026], [1.915, 1.749, 15.322], [8.703, 1.229, 13.639], [0.48, 7.828, 14.747], [7.553, 1.847, 16.573], [9.879, 4.018, 16.427], [-0.008, 6.014, 13.911], [4.908, 7.987, 13.903], [3.096, 9.038, 17.836], [0.919, 4.528, 14.936], [7.56, 6.532, 15.984], [4.559, 2.873, 18.306], [0.384, 10.158, 16.204]]}, "run_times": ["melt and quench of 2 cells with the learned potential PET-MAD, 64 runs (164 atoms): 2,433 to 5,319 s each on 4 vCPUs (AMD EPYC, Intel Xeon).", "r²SCAN relaxation, 126 runs (164 atoms): 102 to 1,076 s each on 16 vCPUs (AMD EPYC, Intel Xeon).", "HSE06 single point, 4 runs (164 atoms): 652 to 1,494 s each on 16 vCPUs (AMD EPYC, Intel Xeon)."]}